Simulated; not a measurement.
{"formula": "AgCdInSe3", "space_group": "Cm", "property": "point defect", "of": {"defect": "Sn on In's site"}, "method": {"name": "r²SCAN+rVV10 supercell at one k-point, searched from several starting structures in PBEsol, corrected for its size, and set against HSE06's band edges", "program": "VASP 6.6.1, with our DFT code for the band edges and the permittivity, and pydefect 0.10.1 for the correction", "known_error": "Twenty donors' levels were 0.15 eV from measured ones on average, but the seven deeper than 0.1 eV were 0.4 off and the worst 1.4; formation energies were 0.5 eV off for Schottky and Frenkel pairs, nearly all in halides, and a like calculation of neutral oxygen vacancies was 0.8 eV off."}, "notes": ["Charges from +1 to −1 were calculated, in a supercell of 48 atoms whose images lie 10.5 Å apart. There, at one mean-value k-point, away from Γ, VASP relaxed nine defect structures with PBEsol, and then, with r²SCAN+rVV10, the best at each charge that the defect held. A relaxation stops, often at its first step in the second functional, once it is predicted to gain under 4 meV more in the first or 8 meV in the second, and that gain is counted. One that runs out of steps may have up to 50 meV left. The size correction (after Kumagai and Oba) uses a static permittivity of 10.0 to 11.1 by axis, from our DFT code's perturbation theory with r²SCAN. That functional gives this crystal a direct gap of only 0.22 eV, so the permittivity is a rough one, from a coarse k-mesh that avoids the points of high symmetry.", "The remaining notes are on the crystal's structure and ground state.", "r²SCAN+rVV10 puts Cu's and Ag's filled d levels too high, so such a compound's gap is typically 0.6 to 1.1 eV too narrow, and can close."], "caution": "Some of these results are doubtful; see the notes after them.", "values": {"host_band_gap_eV": 0.74, "stable_charges": [1, 0], "transition_levels": [{"charges": "+1/0", "above_valence_band_eV": 0.73, "below_conduction_band_eV": 0.01, "kind": "shallow donor"}], "formation_energy_with_fermi_level_at_valence_band_top_eV": {"+1": -0.07, "0": 0.66, "-1": 1.93}, "formation_energy_with_fermi_level_in_mid_gap_eV": 0.3, "growth_for_these_energies": {"favours_the_defect": "most", "chemical_potentials_from_elements_at_0_K_eV": {"Sn": -0.54, "In": -1.1}, "in_equilibrium_with": ["the phases into which the crystal would decompose, in its place", "solid AgInSe₂ from the Materials Project", "solid AgSnSe₂ from the Materials Project"]}}, "structure": {"cell": {"a": 14.222, "b": 4.262, "c": 6.125, "beta": 115.62}, "sites": [["Ag", "2a", 0, 0, 0], ["Cd", "2a", 0.3344, 0, 0.3319], ["In", "2a", 0.6626, 0, 0.6458], ["Se", "2a", 0.1652, 0, 0.9042], ["Se", "2a", 0.4988, 0, 0.2459], ["Se", "2a", 0.831, 0, 0.5826]], "relaxed_in": "r²SCAN+rVV10", "starting_structure": "a calculated one, made by putting other elements into a structure from the Materials Project or the Crystallography Open Database and relaxing it with the learned potential PET-OMat"}, "ground_state": {"method": "r²SCAN+rVV10", "program": "our DFT code", "energy_above_hull_meV_per_atom": 14, "magnetic_order": "none"}, "notes_on_the_results": {"notes": ["Aligned by the mean electrostatic potential, HSE06's valence-band top lies 0.35 eV below r²SCAN+rVV10's, and its conduction-band bottom 0.23 eV above r²SCAN+rVV10's, whose gap is 0.16 eV with the supercell's settings. Unless it is said below, a deep level stays put while those edges move, so its depth changes by that edge's shift.", "The level (+1/0) is shallow: no deeper state of its electron was found by a search that began in PBEsol, and a hydrogen-like model with a calculated band mass of 0.09 free-electron masses binds it by roughly 0.011 eV. No negative state was found to be stable in the gap (though the crossing (+1/−1) lies only 0.26 eV inside the conduction band).", "At a charge of +1, it has 4 Se at 2.52 to 2.62 Å, where In had 4 Se at 2.55 to 2.65 Å.", "At a charge of −1 it or the atoms near it can rearrange, but the best such structure that was found misses being stable by 0.53 eV where it comes nearest: it has 4 Se at 2.75 to 2.91 Å, where In had 4 Se at 2.55 to 2.65 Å, and lies 0.6 Å off the site.", "These energies put the crystal 14 meV per atom above its competing phases of other formulas, which is within the functional's error, so it is taken as level with them, which narrows the chemical potentials' range or fixes them.", "With the Fermi level less than 0.07 eV above the valence-band top its energy is below zero, so it would form until it had pushed the Fermi level back.", "With so narrow a gap in r²SCAN the bands are far from parabolic, so the band mass is rough, and so is a shallow level's depth. Only the nearest neighbours are listed, so longer bonds may be left out."]}, "run_times": {"this_property": ["Our DFT code, r²SCAN single point, 2 runs (6 atoms): 9 s (60 k-points) and 12 s (243 k-points) on 4 vCPUs.", "Our DFT code, r²SCAN single point with band energies, 4 runs (6 atoms, 135 k-points): from 10 s (bands at 5 k-points) to 32 s (bands at 205 k-points) on 4 vCPUs, summing to 80 s.", "Our DFT code, HSE06 single point with band energies, 2 runs (6 atoms, 135 k-points): 2.5 min (bands at 1 k-point) and 3.6 min (bands at 5 k-points) on 16 vCPUs (AMD EPYC).", "Our DFT code, HSE06 single point (6 atoms, 135 k-points): 2.6 min on 16 vCPUs (AMD EPYC).", "Our DFT code, r²SCAN DFPT permittivity and Born charges with their ground state (6 atoms, 48 k-points): 3.6 min on 4 vCPUs (AMD EPYC).", "Our DFT code, r²SCAN DFPT Γ-point phonons with their ground state (6 atoms, 48 k-points): 4.3 min on 16 vCPUs (AMD EPYC).", "pydefect, finite-size charge corrections, 14 runs: 2 to 3 s each on 4 vCPUs, summing to 33 s.", "Its runs, timed or not, include those on the perfect crystal, and any on an element, but not those behind its hull of competing phases."]}}